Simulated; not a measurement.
{"formula": "Ca2Rh5B4", "space_group": "Fmmm", "property": "vacancy", "of": {"defect": "B vacancy", "charge": 0}, "method": {"name": "r²SCAN supercell, relaxed in a fixed cell", "program": "dft", "known_error": "In 25 pure metals the vacancy's energy was 0.3 eV from the measured one on average and up to 1.1 eV off; no alloy or metallic compound was checked, and of magnetic compounds only two oxides, whose O vacancies were 0.3 and 0.9 eV too high."}, "notes": ["It is in a supercell of 66 atoms that repeats every 9.8 Å.", "In the compound the chemical potential of B is at most its element's, and wherever it is lower, the vacancy costs less by as much."], "structure": {"cell": {"a": 5.471, "b": 9.772, "c": 11.2}, "sites": [["Ca", "8i", 0, 0, 0.3574], ["Rh", "4a", 0, 0, 0], ["Rh", "8e", 0.25, 0.25, 0], ["Rh", "8f", 0.25, 0.25, 0.25], ["B", "16m", 0, 0.1612, 0.1303]], "relaxed_in": "r²SCAN", "starting_structure": "a measured one from the Crystallography Open Database"}, "values": {"formation_energy_with_its_atom_put_in_its_element_eV": 1.63, "the_same_with_no_atom_moved_eV": 1.87, "element_as": "α-rhombohedral B (space group R-3m)", "change_of_net_moment_muB": 0.0}, "ground_state": {"method": "r²SCAN", "program": "dft", "energy_above_hull_meV_per_atom": 4, "magnetic_order": "none"}, "notes_on_the_results": {"notes": ["Relaxing moves the nearest atoms: 5 Rh by 0.01 Å outwards on average.", "A learned potential (PET-OMat) gave DFT its first guess, and found no other low minimum by pushing the atoms around this vacancy."]}, "run_times": {"this_property": ["The learned potential PET-OMat, relaxations of a supercell with a vacancy (65 atoms, 1 defect position): 39 s on 16 vCPUs (AMD EPYC).", "r²SCAN relaxation in a fixed cell, 2 runs (3×3×3 k-mesh): 53 s (66 atoms, 5 steps) and 63 s (65 atoms, 6 steps) on 16 vCPUs (AMD EPYC).", "r²SCAN single point, 5 runs: from 43 s (65 atoms, 3×3×3 k-mesh) to 3.0 min (65 atoms, 180 k-points) on 16 vCPUs (AMD EPYC), summing to 7.2 min.", "r²SCAN single point (11 atoms, 162 k-points): 11 s on 4 vCPUs (AMD EPYC).", "Together these used 2.6 vCPU-hours.", "Its runs, timed or not, include those on the perfect crystal, but not any shared ones behind its element's energy."]}}